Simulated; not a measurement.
{"formula": "C16H14Cl2CuN4S2", "space_group": "P2_1/c", "property": "effective masses", "method": {"name": "r²SCAN+rVV10 without spin–orbit coupling or phonons, as the bare bands' conductivity masses, averaged over each edge's carriers at 300 K", "program": "The DFT code and BoltzTraP2 26.3.1"}, "notes": ["A carrier's mass is the harmonic mean over directions.", "The distance to the next band is the least at one k-point, among the states within 0.1 eV of the edge.", "A density-of-states mass is that of one band with both spins which would hold as many carriers.", "The moments are held in their order, which a real crystal may have lost at 300 K. Another order, even of nearly the same energy, can halve or double a heavy mass.", "Values are capped at 50 mₑ. A heavier mass is only rough, and the interpolation's noise can make it far too light.", "Coordinates of k are in the reciprocal axes of the conventional cell.", "The remaining notes are on the crystal's structure and ground state.", "r²SCAN binds monovalent Cu in halides too weakly against divalent Cu and the metal, by 0.3 to 0.5 eV for each Cu atom in our tests against measurement. So it makes the real CuCl, CuBr and CuI unstable, and halides with less Cu too stable.", "Without a U, the gap in r²SCAN+rVV10 of a compound with moments on an open d shell can be several times too narrow.", "r²SCAN+rVV10 can choose the wrong magnetic order, or give one to a crystal that really has none."], "caution": "Some of these results are doubtful; see the notes after them.", "structure": {"cell": {"a": 8.546, "b": 9.897, "c": 12.091, "beta": 122.36}, "sites": [["Cu", "2a", 0, 0, 0], ["C", "4e", 0.0043, -0.0156, 0.6559], ["C", "4e", 0.0303, 0.5204, 0.7488], ["C", "4e", 0.158, 0.5965, 0.1952], ["C", "4e", 0.2319, 0.5934, 0.4054], ["C", "4e", 0.4311, 0.2179, 0.9248], ["C", "4e", 0.4698, 0.1368, 0.4647], ["C", "4e", 0.4798, 0.0924, 0.5779], ["C", "4e", 0.4905, 0.0431, 0.3872], ["N", "4e", 0.0803, 0.5211, 0.375], ["N", "4e", 0.2737, 0.6332, 0.3194], ["H", "4e", 0.0883, 0.5149, 0.9446], ["H", "4e", 0.149, 0.5811, 0.7704], ["H", "4e", 0.1901, 0.635, 0.1255], ["H", "4e", 0.3187, 0.2088, 0.8219], ["H", "4e", 0.3961, 0.1616, 0.9861], ["H", "4e", 0.4639, 0.1654, 0.6379], ["H", "4e", 0.479, 0.0763, 0.2974], ["S", "4e", 0.3783, 0.6299, 0.5715], ["Cl", "4e", 0.1349, 0.2041, 0.063]], "relaxed_in": "r²SCAN+rVV10", "starting_structure": "a measured one from the Crystallography Open Database"}, "values": {"electron_mass_mₑ": "over 50", "electron_masses_by_direction_mₑ": {"along b": 32, "at 4° from [10−1]": "over 50", "at 19° from [101]": "over 50"}, "electron_density_of_states_mass_mₑ": 12, "effective_density_of_conduction_states_at_300_K_per_cm3": 1.1e+21, "conduction_bottom_at": "near k = (0, 0.39, 0.08)", "distance_to_the_next_conduction_band_of_its_spin_eV": 0.0, "distance_to_the_conduction_bottom_of_the_other_spin_eV": 1.31, "hole_mass_mₑ": 16, "hole_masses_by_direction_mₑ": {"along b": 11, "at 15° from a": 14, "at 15° from the normal to the ab plane": 38}, "hole_density_of_states_mass_mₑ": 4.8, "effective_density_of_valence_states_at_300_K_per_cm3": 2.6e+20, "valence_top_at": "Γ", "distance_to_the_next_valence_band_of_its_spin_eV": 0.0, "distance_to_the_valence_top_of_the_other_spin_eV": 0.47}, "ground_state": {"method": "r²SCAN+rVV10", "program": "dft", "energy_above_hull_meV_per_atom": 266, "magnetic_order": "ferromagnetic", "kind_of_order_is_decided_in_this_method": false}, "notes_on_the_results": {"notes": ["Electrons, whose edge lies at a point near k = (0, 0.39, 0.08): 32.4 mₑ along b, 77 at 4° from [10−1] and 180 at 19° from [101], with a harmonic mean of 61. Their density-of-states mass, that of one band with both spins which would hold as many carriers as all their valleys do, is 12.1 mₑ. At the edge's own wavevector, the next band of its spin lies 0.02 eV higher. Among the states within 0.1 eV of the edge, that vertical distance falls to zero. The other spin's edge lies about 1.31 eV higher.", "The gap of these bands, 1.37 eV, is well under HSE06's, 3.05, but HSE06 can overstate the gaps of such compounds, so either may be the nearer.", "The remaining notes are on the crystal's structure and ground state.", "Its volume ends 6% smaller than in the measured structure from which it began. The calculation leaves out thermal and zero-point expansion.", "The magnetic order is undecided, since the lowest states are too close to rank with confidence. The spins lie 7.8 Å or more apart and hardly couple, so they would be paramagnetic at all but the lowest temperatures."], "on_the_method": {"known_error": "We have no test on magnets or on bands as narrow as its electrons' and holes', whose masses depend strongly on the functional, and whose real carriers often hop as small polarons."}}, "run_times": {"this_property": ["r²SCAN+rVV10 single point with band energies, 5 runs (78 atoms, 54 k-points, spin-polarised): from 40 s (bands at 1 k-point) to 3.2 min (bands at 320 k-points) on 16 vCPUs (AMD EPYC), summing to 10 min.", "BoltzTraP2, band interpolation and Boltzmann transport (78 atoms, 6 bands, 89 irreducible k-points): 3 s on 4 vCPUs (AMD EPYC).", "Together these used 2.7 vCPU-hours."]}}